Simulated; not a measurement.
{"title": "HCl breaking the last Ge–Ge back bond of (*Ge)GeBr₃, on Ge(100)-(2×1), with one Br on each dimer atom (after 2 Br₂)", "sort": "cleavage of the last back bond", "process": "chemical etching, by neutral molecules or atoms in a vacuum, with no ions, light or solvent", "equation": "(*Ge)GeBr₃ + HCl(g) → *GeH + GeBr₃Cl(g)", "notation": "A star marks an atom that is bound to the rest of the solid, a dot a dangling bond, and (g) one molecule or atom in the gas.", "surface": "Ge(100)-(2×1), with one Br on each dimer atom. It was made from the H-ended face, with Br in place of each H. The surface had already been through (*Ge)₂(*GeBr)GeBr + Br₂(g) → (*Ge)₂GeBr₂ + *GeBr₂. Then came (*Ge)₂GeBr₂ + Br₂(g) → (*Ge)GeBr₃ + *GeBr. Each earlier step gave the lowest such product that a search found, whatever its barrier. Br82 also leans on Ge49, at 2.8 Å, which the site's formula leaves out.", "molecules": ["HCl, hydrogen chloride"], "series": [{"series": "A molecule breaks one of a surface atom's bonds (the proton's relay: none; the surface: Ge(100)-(2×1), with one Br on each dimer atom; the site: 1; the bond: to *Ge (a back bond); the atom's end groups: Br₃; the atom's bonds to the solid: 1; the earlier steps: 2 × Br₂)", "what_changes": "the etchant", "here": "HCl"}, {"series": "A molecule breaks one of a surface atom's bonds (the etchant: HCl; the proton's relay: none; the atom's end groups: Br₃; the atom's bonds to the solid: 1; the earlier steps: 2 × Br₂; the kind of bond: one to the solid)", "what_changes": "the surface and its site", "here": "Ge(100)-(2×1), with one Br on each dimer atom; site 1; (*Ge)GeBr₃; bond to *Ge (a back bond)"}, {"series": "A molecule breaks one of a surface atom's bonds (the etchant: HCl; the proton's relay: none; the surface: Ge(100)-(2×1), with one Br on each dimer atom; the site: 1; the atom's end groups at first: Br; the kind of bond: one to the solid; the earlier steps' gas: Br₂)", "what_changes": "the number of earlier steps on that atom", "here": "2, (*Ge)GeBr₃, bond to *Ge (a back bond)"}], "method": {"slab": "The slab was cut from the bulk crystal, with 7 atomic layers and an H-capped back. The lowest 2 layers and their H are held. For this record DFT relaxed all but the 32 held atoms of the slab's 84 (Ge₅₆H₁₆Br₁₂), in a periodic cell of 11.31 by 11.31 Å at 90° (1.28 nm²) that is 30 Å high. The cell's sides and the held atoms' places were set beforehand, with our DFT code, another plane-wave PAW code.", "dft": "Plane-wave PAW DFT in VASP 6.6.1, with a cutoff of 500 eV, a 2×2 mesh of k-points shifted from Γ by 0.5 and 0.5 of a step, Gaussian smearing of 0.01 eV and a dipole correction. Each gas is one molecule in a box, at the same cutoff. The PAW datasets are VASP's Br_GW, Cl_h, Ge_GW, Ge_d and H_GW, whose projectors are applied in real space on slabs. Of an element's two, the one with the d shell as valence is for its atoms in the bonds that the search named, those that leave, those bound to N, O or F before the step, and a gas's. Structures were converged on r²SCAN+rVV10's own forces, to 0.045 eV/Å unless a doubt says otherwise, by our optimiser, in which a learned potential only chooses the next point. Each energy is then a single point from a fresh start, with its total moment held at a whole number. Where a closed shell on a slab had orbitals that polarise easily, or a narrow gap, a start with opposed moments was tried too, and a triplet if that won, if the gap was narrow or, in r²SCAN+rVV10, if one atom had filled and empty levels close together. A molecule with a small gap was tried at other total moments. Other methods began from r²SCAN+rVV10's moments, and on a slab kept an open shell's total. The lowest state is given, and that search can miss a lower one. The values in HSE06-D3(BJ), rev-vdW-DF2 and RPBE are such single points on r²SCAN+rVV10's structures, and not those methods' own minima or saddles. RPBE has no dispersion term, so can put a state that dispersion binds, as it does a large adsorbed molecule, far too high. Short launches in RPBE start each run, seed its spins, and print the charges of r²SCAN+rVV10's orbitals, which they then hold still. Their energies and forces, of which VASP can warn, aren't used. HSE06's exact exchange is on VASP's coarser grid (PRECFOCK = Fast), which by an estimate puts about 1% of such cases off by 0.02 to 0.05 eV, or over 10% of a small value.", "search": "Paths were searched with the potential PET-MAD (PET-MAD-S 1.6, learned from r²SCAN without spin), with D3(BJ) added. From 1 choice of reacting atoms it relaxed 103 poses with the bonds half made, tried to climb from 11 of them to saddles, and drove the bonds from 10 other starts, and found 3 paths, repeats included. 2 of the lowest paths were then tried in DFT. The record gives one that runs downhill from the gas if there is one, and otherwise the lowest, preferring those without side reactions. Each saddle has a negative curvature in DFT, and was followed down on both sides. A lower path, or another reaction altogether, may exist. Any barrier between the gas and the path's start wasn't searched for in DFT. Beside those counts, a second search from 25 new starts, with another learned potential, offered DFT one further path. The lowest product was also sought by a second search, from new starts.", "clusters": "A value “on a cluster” is the slab's in HSE06-D3(BJ), plus the named method's less HSE06-D3(BJ)'s on H15Br6ClGe9, which is cut from each structure around the reacting atoms, with H on its 14 cut bonds. A gas is its own cluster. Those runs are PySCF's, all-electron and scalar-relativistic (X2C), with density fitting and no counterpoise correction. The functionals are in x2c-TZVPPall with added diffuse functions, and the VV10 and rVV10 terms are evaluated on densities that were converged without them. Whatever the cluster leaves out, such as most of a molecule's binding by dispersion, stays the hybrid's. As a test of the cut, the change from r²SCAN+rVV10 to HSE06-D3(BJ) in the reaction energy differs by 0.27 eV between cluster and slab, or 12% of that value. In six steps of deposition, ωB97M-V's values on a cluster lay a mean 0.07 eV (6%) from its values on the whole slab in our DFT code, mostly binding more, and 0.19 eV (25%) for one adsorption.", "zero_point_terms": "They are harmonic, from the vibrations of 12 atoms at and around the reacting bonds, with all the others held. DFT's are from central differences of 0.03 Å, which soften the turning of an X–H, so that a free H₂'s or HF's reads up to about 200i cm⁻¹. "}, "known_errors": ["Where 17 saddles from the same search were set against experiments, mostly for small molecules on silicon and metals, r²SCAN+rVV10's energy from the gas was off by 0.38 eV on average (70% of their mean size), and too low in 16. Against seven measured activation energies of eliminations from silanes, halodisilanes and germanes in the gas, r²SCAN+rVV10 with zero-point terms was off by 0.18 eV on average (8%), and missed our mark on the changes between like reactions (0.28 eV off, or about 100% of their mean size). On those molecules ωB97M-V (7%) and CCSD(T) (5%) met our marks. The highest step of one atom's removal didn't predict the measured activation energies of eight whole etches of Si and SiO₂, and missed our mark. Three of those, all by halogens or their atoms, had a stage for which no path to a stable product was found, and the other five were off by 0.8 eV on average (about 80%). These checks, and any counts of repeated searches, are from calculations in our DFT code, another code. The quickest 26 of 28 steps that were searched afresh in both codes had the same sort of outcome, though in one a search found only a part of the path. Their r²SCAN+rVV10 barriers and other energies differed by a mean 0.018 eV (under 2%), and by at most 0.05 eV but for two reaction energies (0.13 and 0.28 eV), whose searches probably found different products. The other 2 weren't compared.", "In a random 44 steps with a whole barrier, a harder search from another seed moved that by a mean 0.04 eV (3%), and lowered no highest saddle by over 0.05 eV, but in two it found only a barrier 0.3 or 0.5 eV (5 or 48%) higher. Of eight with a partial or stray path, it lowered one by 1.05 eV (75% of those barriers' mean). Of 11 with no barrier, it gave a saddle in one. ", "Energies are electronic ones, extrapolated to no smearing, with no zero-point, thermal or entropy terms and no spin–orbit coupling. They hold for this slab and coverage, and the slab's size wasn't varied for this case.", "A surface that earlier steps prepared may not be in its lowest form. ", "The earlier steps leave the group in a pit, where its neighbours' new atoms can press on it, and its leaving relieves that strain. "], "doubts": ["Some of these results are doubtful; see the notes after them."], "reacting_bonds": {"mechanism_searched": "The reacting Ge atom gains Cl, and the Ge atom from which it parts gains H.", "site_and_mechanism": "directly", "bonds_to_form": ["Ge49–Cl85", "Ge42–H86"], "bonds_to_break": ["Cl85–H86", "Ge49–Ge42"]}, "outcome": "One saddle was found on the path.", "values": [{"quantity": "barrier, for a later part of the step", "definition": "The energy of the saddle less that of the path's start.", "eV": {"r²SCAN+rVV10": 0.83, "HSE06-D3(BJ)": 0.97, "rev-vdW-DF2": 0.94, "RPBE": 1.59, "ωB97M-V on a cluster": 1.19}, "agreement": "The slab's 3 methods with dispersion span 0.14 eV, or 17% of r²SCAN+rVV10's value.", "zero_point_term_to_add_eV": {"r²SCAN+rVV10": -0.08}}, {"quantity": "saddle's energy from the gas, for a later part of the step", "definition": "The energy of the saddle less that of the reactants apart. It's negative where the saddle lies below the gas's level.", "eV": {"r²SCAN+rVV10": -0.32, "HSE06-D3(BJ)": -0.01, "rev-vdW-DF2": -0.18, "RPBE": -0.9, "ωB97M-V on a cluster": 0.15}, "agreement": "The slab's 3 methods with dispersion agree on the sign, and span 0.31 eV, or 97% of r²SCAN+rVV10's value. RPBE, without dispersion, has the same sign as r²SCAN+rVV10. ωB97M-V on a cluster has the opposite sign to r²SCAN+rVV10.", "zero_point_term_to_add_eV": {"r²SCAN+rVV10": -0.06}}, {"quantity": "reverse barrier, for a part of the step", "definition": "The energy of the saddle less that of the path's end.", "eV": {"r²SCAN+rVV10": 2.15, "HSE06-D3(BJ)": 2.17, "rev-vdW-DF2": 1.81, "RPBE": 2.76, "ωB97M-V on a cluster": 2.52}, "agreement": "The slab's 3 methods with dispersion span 0.36 eV, or 17% of r²SCAN+rVV10's value.", "zero_point_term_to_add_eV": {"r²SCAN+rVV10": -0.11}}, {"quantity": "adsorption energy", "definition": "The energy of the adsorbed complex less that of the reactants apart. It's negative where the gas binds, before it reacts. Only places near the reacting sites were searched.", "eV": {"r²SCAN+rVV10": -0.19, "HSE06-D3(BJ)": -0.21, "rev-vdW-DF2": -0.18, "RPBE": 0.03, "ωB97M-V on a cluster": -0.18}, "agreement": "The slab's 3 methods with dispersion agree on the sign, and span 0.03 eV, or 16% of r²SCAN+rVV10's value.", "zero_point_term_to_add_eV": {"r²SCAN+rVV10": 0.03}}, {"quantity": "reaction energy", "definition": "The energy of the products apart less that of the reactants apart. It's negative where the step releases energy. The surface after was relaxed from this path's end, and may not be in its lowest form.", "eV": {"r²SCAN+rVV10": -2.17, "HSE06-D3(BJ)": -1.79, "rev-vdW-DF2": -1.69, "RPBE": -3.8, "ωB97M-V on a cluster": -2.01}, "agreement": "The slab's 3 methods with dispersion agree on the sign, and span 0.48 eV, or 22% of r²SCAN+rVV10's value. RPBE, without dispersion, has the same sign as r²SCAN+rVV10.", "zero_point_term_to_add_eV": {"r²SCAN+rVV10": 0.04}}, {"quantity": "reaction energy before anything leaves", "definition": "The energy of the path's end less that of the reactants apart.", "eV": {"r²SCAN+rVV10": -2.46, "HSE06-D3(BJ)": -2.19, "rev-vdW-DF2": -1.99, "RPBE": -3.66, "ωB97M-V on a cluster": -2.37}, "agreement": "The slab's 3 methods with dispersion agree on the sign, and span 0.47 eV, or 19% of r²SCAN+rVV10's value. RPBE, without dispersion, has the same sign as r²SCAN+rVV10.", "zero_point_term_to_add_eV": {"r²SCAN+rVV10": 0.05}}, {"quantity": "desorption energy of what leaves", "definition": "The energy of the products apart less that of the path's end. It includes the surface's relaxation afterwards, and no barrier to it was searched for.", "eV": {"r²SCAN+rVV10": 0.3, "HSE06-D3(BJ)": 0.4, "rev-vdW-DF2": 0.3, "RPBE": -0.13, "ωB97M-V on a cluster": 0.36}, "agreement": "The slab's 3 methods with dispersion agree on the sign, and span 0.10 eV, or 33% of r²SCAN+rVV10's value. RPBE, without dispersion, has the opposite sign to r²SCAN+rVV10.", "zero_point_term_to_add_eV": {"r²SCAN+rVV10": -0.01}}], "notes": ["A separate search over sites and conformers found no product of this equation alone that lies more than 0.05 eV below this path's.", "No rate is given, since the barrier or the vibrations that were calculated don't support one."], "states": {"about": "All of these are r²SCAN+rVV10's, unless a key names another method. An atom's number is its place in the cell, and a bonded neighbour is any atom within about 1.3 times the sum of the covalent radii, which at a saddle can be a mere contact. Energies count from the surface before the step, with any arriving gas far away. An imaginary wavenumber is from DFT's curvature along a direction that the optimiser's model gave, so its size is roughly a lower limit. Stiff vibrations are the harmonic ones above 1300 cm⁻¹, of the atoms around the reacting bonds alone. A slab's gap and edges are those of the whole thin slab at its k-points, surface states and underside included, so they aren't the material's own. Those points omit Γ, so they can overstate even the slab's gap, and serve only to compare states. Where a molecule has no bound empty level, its LUMO is a state of its box. The dipole is the whole cell's, and is positive where its positive end is on top. Bader's charges are left out where their basins were doubtful, and on a slab with covalent bonds between like atoms, where their signs can mislead. Hirshfeld's are on another scale, and are usually several times smaller. ", "in_order": [{"state": "the surface before the step", "is": "a minimum", "lengths_Å": {"Ge49–Ge42": 2.63}, "bonded_neighbours_Å": {"Ge42": "Ge50 2.49, Ge37 2.53, Ge34 2.57, Ge49 2.63", "Ge49": "Br81 2.35, Br73 2.35, Br83 2.36, Br82 2.84, Br84 2.89, Ge42 2.63"}, "hirshfeld_charges_e": {"Ge42": 0.03, "Ge49": 0.2}, "gap_eV": {"r²SCAN+rVV10": 1.09, "HSE06-D3(BJ)": 1.46}, "band_edges_from_the_vacuum_eV": {"r²SCAN+rVV10": {"highest_filled": -6.27, "lowest_empty": -5.18}, "HSE06-D3(BJ)": {"highest_filled": -6.5, "lowest_empty": -5.04}}, "dipole_e_Å": -1.04}, {"state": "the arriving gas", "is": "a molecule of HCl", "lengths_Å": {"Cl85–H86": 1.28}, "stiff_vibrations_per_cm": [2979], "bonded_neighbours_Å": {"Cl85": "H86 1.28", "H86": "Cl85 1.28"}, "hirshfeld_charges_e": {"Cl85": -0.11, "H86": 0.11}, "homo_lumo_gap_eV": {"r²SCAN+rVV10": 7.79, "HSE06-D3(BJ)": 8.3}}, {"state": "the adsorbed complex", "is": "a minimum off the path, the lowest that was found with the gas whole, which may lie at another site", "energy_eV": -0.19, "lengths_Å": {"Cl85–H86": 1.29, "H86–Br81": 2.64, "Cl85–Br74": 3.84}, "stiff_vibrations_per_cm": [2847], "bonded_neighbours_Å": {"Br74": "Ge50 2.32", "Br81": "Ge49 2.37", "Cl85": "H86 1.29", "H86": "Cl85 1.29"}, "hirshfeld_charges_e": {"Br74": -0.06, "Br81": -0.07, "Cl85": -0.13, "H86": 0.06}, "gap_eV": {"r²SCAN+rVV10": 1.07, "HSE06-D3(BJ)": 1.44}, "dipole_e_Å": -1.24}, {"state": "the path's start", "is": "a minimum", "energy_eV": -1.14, "lengths_Å": {"Ge49–Cl85": 4.31, "Ge42–H86": 5.57, "Cl85–H86": 1.29, "Ge49–Ge42": 5.96}, "stiff_vibrations_per_cm": [2824], "bonded_neighbours_Å": {"Ge42": "Ge50 2.42, Ge34 2.51, Ge37 2.53", "Ge49": "Br83 2.27, Br81 2.27, Br73 2.28, Br74 2.34", "Cl85": "H86 1.29", "H86": "Cl85 1.29"}, "hirshfeld_charges_e": {"Ge42": -0.02, "Ge49": 0.31, "Cl85": -0.12, "H86": 0.06}, "gap_eV": {"r²SCAN+rVV10": 0.96, "HSE06-D3(BJ)": 1.32}, "dipole_e_Å": -0.71, "other_bonds_since_the_reactants": "Ge49–Br74 formed, and Ge49–Br82 and Ge49–Br84 parted"}, {"state": "the saddle", "is": "a saddle", "energy_eV": -0.32, "lengths_Å": {"Ge49–Cl85": 2.64, "Ge42–H86": 1.8, "Cl85–H86": 1.57, "Ge49–Ge42": 5.36}, "angles_deg": {"H86–Cl85–Ge49": 131, "Ge42–Ge49–Cl85": 30, "Cl85–H86–Ge42": 163, "Ge49–Ge42–H86": 27}, "imaginary_wavenumber_per_cm": 423, "bonded_neighbours_Å": {"Ge42": "H86 1.80, Ge50 2.45, Ge34 2.48, Ge37 2.50", "Ge49": "Br83 2.28, Br73 2.30, Br81 2.34, Br74 2.54, Cl85 2.64", "Cl85": "H86 1.57, Ge49 2.64", "H86": "Cl85 1.57, Ge42 1.80"}, "hirshfeld_charges_e": {"Ge42": 0.0, "Ge49": 0.31, "Cl85": -0.12, "H86": -0.01}, "gap_eV": {"r²SCAN+rVV10": 0.96, "HSE06-D3(BJ)": 1.36}, "dipole_e_Å": -0.9, "other_bonds_since_the_reactants": "Ge49–Br74 formed, and Ge49–Br82 and Ge49–Br84 parted"}, {"state": "the path's end", "is": "a minimum", "energy_eV": -2.46, "lengths_Å": {"Ge49–Cl85": 2.13, "Ge42–H86": 1.52, "Cl85–H86": 4.52, "Ge49–Ge42": 7.34}, "stiff_vibrations_per_cm": [2171], "bonded_neighbours_Å": {"Ge42": "H86 1.52, Ge37 2.42, Ge50 2.42, Ge34 2.44", "Ge49": "Cl85 2.13, Br83 2.27, Br73 2.27, Br81 2.28", "Cl85": "Ge49 2.13", "H86": "Ge42 1.52"}, "hirshfeld_charges_e": {"Ge42": 0.03, "Ge49": 0.33, "Cl85": -0.1, "H86": -0.07}, "gap_eV": {"r²SCAN+rVV10": 1.4, "HSE06-D3(BJ)": 1.77}, "dipole_e_Å": -0.81, "other_bonds_since_the_reactants": "Ge49–Br82 and Ge49–Br84 parted"}, {"state": "the surface after the step", "is": "a minimum", "lengths_Å": {"Ge42–H86": 1.52}, "stiff_vibrations_per_cm": [2171], "bonded_neighbours_Å": {"Ge42": "H86 1.52, Ge37 2.42, Ge50 2.42, Ge34 2.44", "H86": "Ge42 1.52"}, "hirshfeld_charges_e": {"Ge42": 0.03, "H86": -0.07}, "gap_eV": {"r²SCAN+rVV10": 1.4, "HSE06-D3(BJ)": 1.77}, "band_edges_from_the_vacuum_eV": {"r²SCAN+rVV10": {"highest_filled": -6.1, "lowest_empty": -4.71}, "HSE06-D3(BJ)": {"highest_filled": -6.36, "lowest_empty": -4.59}}, "dipole_e_Å": -0.91}, {"state": "the leaving gas", "is": "a molecule of GeBr₃Cl", "lengths_Å": {"Ge49–Cl85": 2.13}, "bonded_neighbours_Å": {"Ge49": "Cl85 2.13, Br73 2.27, Br83 2.27, Br81 2.27", "Cl85": "Ge49 2.13"}, "hirshfeld_charges_e": {"Ge49": 0.34, "Cl85": -0.11}, "homo_lumo_gap_eV": {"r²SCAN+rVV10": 4.14, "HSE06-D3(BJ)": 5.04}}]}, "structures": {"about": "Positions in Å of the reacting groups and the atoms that hold them, with the vacuum along +z. The minima and saddles are r²SCAN+rVV10's. The slab is periodic in its plane, so two bonded atoms may be printed a cell apart.", "the path's start": "Ge34 5.75 8.39 12.73; Ge37 8.52 5.72 12.53; Ge42 6.81 6.63 14.16; Ge49 8.27 7.66 19.85; Ge50 8.88 7.72 14.82; Br73 6.48 8.61 20.90; Br74 7.85 7.98 17.57; Br81 10.19 8.69 20.48; Br83 8.39 5.44 20.30; Cl85 4.57 5.46 19.50; H86 4.10 4.66 18.61", "the saddle": "Ge34 5.74 8.43 12.74; Ge37 8.42 5.68 12.60; Ge42 7.03 6.93 14.25; Ge49 8.02 7.88 19.43; Ge50 9.10 7.93 15.09; Br73 6.23 8.99 20.34; Br74 9.20 8.85 17.39; Br81 9.79 8.78 20.67; Br83 8.19 5.65 19.89; Cl85 6.34 7.28 17.48; H86 6.60 6.88 15.99", "the path's end": "Ge34 5.69 8.47 12.67; Ge37 8.52 5.65 12.43; Ge42 7.20 7.02 13.92; Ge49 6.06 6.58 21.16; Ge50 8.99 7.92 15.28; Br73 4.33 7.41 22.38; Br74 8.30 8.32 17.44; Br81 7.77 8.07 21.12; Br83 6.77 4.60 22.03; Cl85 5.38 6.24 19.17; H86 6.41 6.04 14.77"}, "notes_on_the_results": {"doubts": ["The layer is crowded, with a Br of the reacting atom 3.12 Å from another atom's, and the energies include that strain or its relief.", "At the path's start Ge42–Ge49 parted already. No saddle was located for that, and one may lie higher.", "By the path's start, Ge49–Br82 and Ge49–Br84 parted too. The equation doesn't show that, and the energies include it.", "One of the potential's lowest adsorbed complexes reacted as DFT relaxed it, by this step or another, so there may be a way with no barrier."]}, "run_times": ["search for the lowest product with the learned potential PET-MAD and D3(BJ), 3 runs (82 to 86 atoms): 107 to 221 s each on 16 vCPUs (AMD EPYC, Intel Xeon).", "relaxations with the learned potential PET-MAD and D3(BJ) (84 atoms): 308 s on 8 vCPUs (AMD EPYC).", "search for the step's paths with the learned potential PET-MAD and D3(BJ) (86 atoms): 2,953 s on 16 vCPUs (AMD EPYC).", "starts for a second search with the learned potential PET-MAD and D3(BJ) (86 atoms): 261 s on 8 vCPUs (AMD EPYC).", "searches for saddles and their ends with a learned potential, and not DFT (86 atoms): 183 s on one shared H100.", "single points on a second search's paths with the learned potential PET-MAD and D3(BJ) (86 atoms): 74 s on 4 vCPUs (AMD EPYC).", "first guesses at the step's saddles with the learned potential PET-MAD and D3(BJ) (86 atoms): 406 s on 16 vCPUs (AMD EPYC).", "relaxations with a learned potential, and not DFT (81 atoms): 16 s on one shared H100.", "checks of the proposed structures with the learned potential PET-MAD and D3(BJ) (86 atoms): 30 s on 8 vCPUs (AMD EPYC).", "single points of a molecule or a capped cluster in HSE06-D3(BJ), ωB97M-V, r²SCAN+rVV10, in a triple-zeta basis, in PySCF, 6 runs (26 to 31 atoms): 315 to 918 s each on 32 vCPUs (AMD EPYC, Intel Xeon).", "single points of a molecule or a capped cluster in HSE06-D3(BJ), ωB97M-V, r²SCAN+rVV10, in a triple-zeta basis, in PySCF, 2 runs (2 to 5 atoms): 6 to 74 s each on 8 vCPUs (AMD EPYC)."]}